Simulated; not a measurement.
{"formula": "Pd7InSb2As2", "space_group": "I4/mmm", "property": "electric field gradients and quadrupole couplings", "method": {"name": "r²SCAN", "program": "dft", "known_error": "In our tests on 74 crystals, 83 quadrupole couplings of various elements lay typically 10% from the measured ones, and within 25% four times in five, though small ones can be far off."}, "notes": ["The gradients are for atoms at rest. Vzz is the tensor's principal value of largest size. A coupling is the size of eQVzz/h, for the isotope's tabulated quadrupole moment Q (Stone, IAEA, INDC(NDS)-0833, 2021). A site's number counts its element's sites in the structure's order.", "Spin–orbit coupling is left out, which can move the gradients at and beside In and Sb. In our tests it moved some heavy elements' by next to nothing, and Bi's in Bi₂Se₃ by over half."], "caution": "Some of these results are doubtful; see the notes after them.", "values": {"sites": {"Pd1": {"Vzz_1e21_V_per_m2": null}, "Pd2": {"Vzz_1e21_V_per_m2": null}, "Pd3": {"Vzz_1e21_V_per_m2": null}, "In": {"Vzz_1e21_V_per_m2": null}, "Sb": {"Vzz_1e21_V_per_m2": -8.11, "asymmetry": 0.0, "isotope": "121Sb", "quadrupole_coupling_size_MHz": 106, "highest_NQR_line_MHz": 31.9}, "As": {"Vzz_1e21_V_per_m2": -10.4, "asymmetry": 0.0, "Vzz_axis": "along c (towards a neighbouring Pd)", "isotope": "75As", "quadrupole_coupling_size_MHz": 78.5, "highest_NQR_line_MHz": 39.2}}}, "structure": {"cell": {"a": 3.906, "c": 30.44}, "sites": [["Pd", "2a", 0, 0, 0], ["Pd", "4e", 0, 0, 0.1983], ["Pd", "8g", 0, 0.5, 0.0692], ["In", "2b", 0, 0, 0.5], ["Sb", "4e", 0, 0, 0.2862], ["As", "4e", 0, 0, 0.1172]], "relaxed_in": "r²SCAN", "starting_structure": "a calculated one from the Alexandria database"}, "ground_state": {"method": "r²SCAN", "program": "dft", "energy_above_hull_meV_per_atom": 70, "magnetic_order": "none"}, "notes_on_the_results": {"notes": ["In 10²¹ V/m², Vzz comes out as −6.3 (asymmetry 0.00) at Pd1, −7.72 (asymmetry 0.00) at Pd2 and +4.33 (asymmetry 0.06) at Pd3. That isn't given as a value, since it's what is left of large parts that cancel, on which our codes have disagreed.", "In 10²¹ V/m², Vzz comes out as +0.91 (asymmetry 0.00) at In. That isn't given as a value, since it changes much with the k-points.", "By Löwdin's projections, As's p orbital along the axis of Vzz holds 1.26 electrons, and the two across it 1.09 each on average. These counts move charge from anions to cations, so they compare only between sites with like neighbours, and to about 0.03 electron. In our tests an imbalance of under 0.2 electron followed the gradient poorly.", "At Sb, a coarser mesh of k-points may change the gradient by up to a quarter, or by 0.04 × 10²¹ V/m² where it is small."]}, "run_times": {"this_property": ["r²SCAN single point with electric field gradients (12 atoms, 1,024 k-points): 28 s on 16 vCPUs (Intel Xeon).", "r²SCAN single point with electric field gradients (12 atoms, 400 k-points): 19 s on 4 vCPUs (AMD EPYC).", "r²SCAN single point (12 atoms, 400 k-points): 29 s on 4 vCPUs (AMD EPYC).", "Together these used 11 vCPU-minutes."]}}